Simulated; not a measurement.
{"step": "Si3H8* → SiH3SiH2* + SiH3*", "covered_by": "Nb*, 26 in the cell, or 16.9 a nm²", "face": "NbSi₂(10-12)", "about": "Part of a network of reactions for the thermal atomic layer deposition of NbSi2 on itself. The slab was cut from the crystal at rev-vdW-DF2's lattice (a = 4.810, c = 6.607 Å), and is 7.6 Å thick, with its lowest 52% of atoms held and Si outermost. In rev-vdW-DF2 it had the lowest surface energy, by only 1 to 3%, of 24 endings of 6 low-index faces that aren't polar, each in its smallest cell, at chemical potentials midway between those of the film's equilibria with its two neighbouring solids. In rev-vdW-DF2's tests of this slab with Cl, CO and an adatom, a finer k-mesh than the energies' moved an energy of adsorption by up to 0.006 eV (0.5%), a wider cell (where the site was the same) by 0.01 eV (1.0%), and more held layers by 0.03 eV (2.5%), where the percentages are of those energies' mean size.", "method": "Plane-wave PAW DFT in our DFT code. rev-vdW-DF2 made the structures and vibrations, from starts that learned potentials proposed, and r²SCAN+rVV10, optB88-vdW and RPBE are single points on those structures. optB88-vdW is close kin to rev-vdW-DF2, so their agreement shows little. RPBE has no dispersion, so it binds large fragments too weakly, to the slab and to each other. A star marks what is adsorbed. Energies are electronic, with no zero-point energy unless they say so. PET-MAD ran with D3 dispersion. The slab is Nb27Si60, with its lowest 45 atoms held, in a cell of 1.53 nm² by 30 Å, with a dipole correction. Its k-mesh is 2×2 shifted for structures and 3×3 shifted for energies, which are extrapolated from a Gaussian smearing of 0.2 eV. Each energy had a search for lower electronic states. rev-vdW-DF2's also tested for a magnet, and the other methods have spin only where it found one. In a bond or a structure the slab's atoms are marked (s) and the layer's (l), and z is from the slab's highest atom under the layer alone. Atoms count as bonded within 1.22 times the sum of their covalent radii plus 0.1 Å, and hollows of different stacking aren't told apart. Wavenumbers are with the slab held still, so by the reduced mass the stretch of a bond to one of its atoms is too low, by up to about half where that atom is much the lighter. The layer is held still too, so the stretch of a heavy atom's bond to one of its light atoms can be several times too low. The layer serves as the surface. Its atoms stay near their places in the lowest arrangement found in which all touch the slab, and none of the slab's moves by over about 1.8 Å. Each energy is taken against that layer alone. Whatever the equation names is added to the whole layer. Whether such a layer would form, or last at a process's temperature, isn't tested here. Each reactant and product is at its lowest found, in a cell of its own with the whole layer.", "the_layer_alone_in_rev-vdW-DF2": {"copies_by_their_bonds": {"Nb to 1 Si": 9, "Nb to 1 Nb and 2 Si": 4, "Nb to 2 Nb and 5 Si": 3, "Nb to 1 Nb and 3 Si": 3, "Nb to 3 Nb and 4 Si": 3, "Nb to 2 Nb and 3 Si": 2, "Nb to 1 Nb and 1 Si": 1, "Nb to 2 Nb and 4 Si": 1}, "contacts_of_bonding_length_between_copies": {"Nb–Nb": 82}, "it_rebuilds_the_face": "It moves atoms of the slab by up to about 1.8 Å."}, "search": "The learned potential PET-MAD began 18 scans and 40 guesses with the bonds half made, and refined the lowest. DFT tried 2 of its lowest paths, and a lower one may exist. Moves between sites are taken to be faster than the step.", "known_errors": ["Against 15 barriers of small molecules on Ru, Rh, Ir and NiAl, derived from measurements (three are those of functionals that match molecular beams, one of them RPBE), the mean absolute error was 0.41 eV (46% of the mean size) in rev-vdW-DF2, 0.50 (55%) in r²SCAN+rVV10, 0.35 (39%) in optB88-vdW and 0.16 (18%) in RPBE. On average rev-vdW-DF2 put the 7 from the gas 0.56 eV (77%) too low, the 5 splittings on the surface 0.29 eV (31%) too low and the 3 recombinations 0.28 eV (22%) too high. In rev-vdW-DF2, 29 differences between them of over 0.2 eV (0.87 on average) were 58% off, and 86% had the right sign. So rev-vdW-DF2 missed our pass mark (0.2 eV and 25%, with differences under 50% off and 85% right in sign). RPBE met it. Trends between faces are barely tested. No measured case had a halogen, a precursor or a large ligand, or was on Mo or a silicide.", "That check is of clean faces. Among spectators only two values were checked, water's binding among O on Ru and CO's barrier to burning among O on Rh (with 0.44 of a layer, against the measured 0.5), and the mean absolute error was 0.18 eV (20% of the mean size) in rev-vdW-DF2, 0.33 (37%) in r²SCAN+rVV10, 0.18 (21%) in optB88-vdW and 0.27 (30%) in RPBE. These are too few for a pass.", "A lower arrangement may exist. A fragment that is no step's reactant has seldom had such a start.", "Of 161 random states and tops on covered faces, a search twice as long from another seed found one lower by over 0.1 eV for 29 (18%), by 1.12 eV at most, and only a higher one for 25. It found one for 1 of the 2 that had none.", "In 14 random cases with no spin in the narrower cells, VASP's r²SCAN+rVV10 gave the saddles' heights over their two ends within 0.008 eV of this program's on average (1.0% of their mean size), and 0.04 eV at worst."], "outcome": "On the lowest proposed path DFT couldn't converge this step's saddle, so the barrier is only an estimate, which may be too high or too low. The top is no stationary point: DFT relaxed it with its reacting coordinates held where PET-MAD's path was highest, and with springs on any other bond within the adsorbate that was about to part. Its distances from the slab were held too, as a first relaxation slid away from that point or was otherwise unsound. ", "top_above_the_free_molecule_eV": {"clean": {"rev-vdW-DF2": -1.53, "r²SCAN+rVV10": -1.59, "optB88-vdW": -1.12, "RPBE": -0.15}}, "in_rev-vdW-DF2": {"apart": {"SiH3SiH2*": "Si to 4 Nb; H to 1 Nb (×3); Si to 1 Nb", "SiH3*": "Si to 4 Nb; H to 2 Nb (×2)"}, "at_the_top": {"bonds_to_the_slab_Å": {"Si1–Nb(l)": [2.79], "H3–Nb(l)": [2.15], "H4–Nb(l)": [2.14], "Si8–Nb(l)": [2.6, 2.66], "H9–Nb(l)": [1.93], "H10–Nb(l)": [1.97]}, "own_bonds_Å": {"Si1–H2": 1.49, "Si1–H3": 1.55, "Si1–H4": 1.55, "Si1–Si5": 2.35, "Si5–H6": 1.5, "Si5–H7": 1.5, "Si5–Si8": 2.35, "Si8–H9": 1.77, "Si8–H10": 1.69, "Si8–H11": 1.5}, "bader_charge_e": -0.9, "bader_charges_e": {"Si1": 1.57, "Si5": 1.35, "Si8": 1.2}, "work_function_eV": {"the_layer_alone": 4.15, "with_it": 4.11}, "wavenumbers_cm-1": "16i 36 56 114 171 199 278 302 366 375 414 430 466 531 553 605 617 644 685 777 864 878 954 1101 1182 1291 1385 1789 1809 2088 2103 2122 2143", "structure_Å": "Si1 0.00 0.00 4.78; H2 0.13 1.15 5.73; H3 -0.54 0.61 3.47; H4 1.44 -0.30 4.31; Si5 -1.17 -1.91 5.48; H6 -1.27 -1.91 6.98; H7 -2.56 -1.73 4.93; Si8 -0.15 -3.73 4.39; H9 -1.64 -4.67 4.21; H10 1.30 -2.97 4.00; H11 0.44 -4.68 5.38; Nb(l) 1.08 -0.03 2.22; Nb(l) -1.81 -4.01 2.40; Nb(l) 0.81 -2.79 2.10"}}, "notes": ["Si3H8* has no energy on this layer, as no state was found in which both stay whole.", "The clean face's top is no saddle."], "doubts": ["Some of these results are doubtful; see the notes after them."], "notes_on_the_results": {"doubts": ["SiH3SiH2* moves an atom of the slab or the layer by 1.5 Å, so it doesn't simply lie on the face as that was cut.", "In rev-vdW-DF2 1 of 2 starts of SiH3SiH2* didn't stay as they were. The lowest of those became SiH2SiH* + 2 H*, 1.54 eV below the given state, which may be short-lived.", "SiH3* moves distant atoms of the slab or the layer by up to 1.1 Å, so its energy may include a change of the face itself.", "In rev-vdW-DF2 2 of 3 starts of SiH3* didn't stay as they were. The lowest of those became SiH2* + H*, 0.67 eV below the given state, which may be short-lived.", "The top moves distant atoms of the slab or the layer by up to 1.13 Å, so its energy may include a change of the face itself.", "The layer itself may not last. In rev-vdW-DF2 a structure of it in which one of the slab's atoms left its site lay 1.15 eV lower, and was set aside."]}, "run_times": ["a search for a fragment's layers with the learned potential PET-MAD (117 atoms): 2,998 s on 16 vCPUs (AMD EPYC).", "anneals by molecular dynamics, and relaxations with a learned potential, and not DFT (113 atoms): 100 s on one shared H100.", "relaxations with a learned potential, and not DFT (113 atoms): 2 s on one shared H100.", "rev-vdW-DF2 relaxation of a slab in our DFT code, 5 runs (113 atoms): 212 to 386 s each on 16 vCPUs (AMD EPYC, Intel Xeon).", "rev-vdW-DF2 single point on a slab in our DFT code, with a search for lower electronic states, 6 runs (113 to 124 atoms): 36 to 1,480 s each on 16 vCPUs (AMD EPYC, Intel Xeon).", "a search for a fragment's poses with the learned potential PET-MAD (124 atoms): 1,822 s on 16 vCPUs (AMD EPYC).", "a search for a step's saddles with the learned potential PET-MAD (124 atoms): 3,436 s on 16 vCPUs (Intel Xeon).", "rev-vdW-DF2 search for a saddle and its ends in our DFT code, with the learned potential PET-MAD choosing the steps (124 atoms): 1,244 s on 16 vCPUs (AMD EPYC).", "r²SCAN+rVV10 single point on a slab in our DFT code, with a search for lower electronic states, 3 runs (113 to 124 atoms): 226 to 370 s each on 16 vCPUs (AMD EPYC, Intel Xeon).", "optB88-vdW single point on a slab in our DFT code, with a search for lower electronic states, 3 runs (113 to 124 atoms): 74 to 126 s each on 16 vCPUs (AMD EPYC, Intel Xeon).", "RPBE single point on a slab in our DFT code, with a search for lower electronic states, 3 runs (113 to 124 atoms): 67 to 94 s each on 16 vCPUs (AMD EPYC, Intel Xeon).", "rev-vdW-DF2 relaxation of a held top in our DFT code, with the learned potential PET-MAD choosing the steps (124 atoms): 393 s on 16 vCPUs (AMD EPYC).", "rev-vdW-DF2 force constants of an adsorbate by finite differences in our DFT code, 2 runs (124 atoms): 497 to 2,204 s each on 16 vCPUs (AMD EPYC, Intel Xeon)."]}